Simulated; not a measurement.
{"formula": "BaGeOF4", "space_group": "Pbcm", "property": "point defect", "of": {"defect": "Sb on Ge's site"}, "method": {"name": "HSE06 supercell at one k-point, with the atoms held where r²SCAN left them after a search in PBEsol, and corrected for its size", "program": "VASP 6.6.1, with our DFT code for the band gap and the permittivities, and pydefect 0.10.1 for the correction"}, "notes": ["Charges from +1 to −1 were calculated, in a supercell of 112 atoms whose images lie 10.7 Å apart. There, at one mean-value k-point, away from Γ, VASP relaxed eleven defect structures with PBEsol, and then, with r²SCAN, the best at each charge that the defect held. A relaxation stops, often at its first step in the second functional, once it is predicted to gain under 4 meV more in the first or 8 meV in the second, and that gain is counted. One that runs out of steps may have up to 50 meV left. The size correction (after Kumagai and Oba) uses a static permittivity of 8.7 to 11.4 by axis.", "Only the nearest neighbours are listed, so longer bonds may be left out.", "The remaining notes are on the crystal's structure and ground state.", "The gap of a halide in r²SCAN is typically 25 to 35% too narrow, by our tests."], "caution": "Some of these results are doubtful; see the notes after them.", "structure": {"cell": {"a": 5.304, "b": 13.34, "c": 5.34}, "sites": [["Ba", "4d", 0.2362, 0.1008, 0.25], ["Ge", "4d", 0.1994, 0.8234, 0.25], ["O", "4c", 0.941, 0.25, 0], ["F", "4d", 0.0809, 0.4093, 0.25], ["F", "4d", 0.4902, 0.2689, 0.25], ["F", "8e", 0.321, 0.5837, 0.517]], "relaxed_in": "r²SCAN", "starting_structure": "a guess, made by putting other elements into another crystal's structure, and relaxing or resizing it with learned potentials"}, "values": {"host_band_gap_eV": 6.28, "stable_charges": [1, -1], "transition_levels": [{"charges": "+1/-1", "above_valence_band_eV": 4.05, "below_conduction_band_eV": 2.22}]}, "ground_state": {"method": "r²SCAN", "program": "our DFT code", "energy_above_hull_meV_per_atom": 0, "magnetic_order": "none"}, "notes_on_the_results": {"notes": ["VASP then ran HSE06 on three of the defect's structures and on the perfect cell, with the atoms held. Those are the states that were stable in r²SCAN or might become so, and the hybrid hasn't tested any other charge. The valence-band top is the perfect cell's highest level, moved by r²SCAN's step from its k-point to the true top, and the gap of 6.3 eV is HSE06's by our DFT code.", "As the Fermi level rises through the gap, the defect's charge goes from +1 to −1. (+1/−1) lies 4.05 eV above the valence-band top and 2.22 eV below the conduction-band bottom. It takes more than one electron at once (negative U), and there the charge 0 lies 0.22 eV higher.", "Counting from the valence-band top, the study from r²SCAN's energies, in the same gap, has (+1/−1) at 3.98 eV.", "At a charge of +1, it has 2 O at 1.90 Å and 4 F at 1.90 to 1.95 Å, where Ge had 4 F at 1.80 to 1.88 Å and 2 O at 1.81 Å. At a charge of −1, it has 2 O at 2.11 Å and 4 F at 2.15 to 2.31 Å, where Ge had 4 F at 1.80 to 1.88 Å and 2 O at 1.81 Å, and one F atom has moved 0.8 Å away from the defect's site.", "HSE06 often makes so wide a gap too narrow, by a few tenths of an eV or, in the widest, by over 2 eV, so levels may lie further from one edge or both than is given, and one just inside the true gap may be missed."], "on_the_method": {"known_error": "Twenty donors' levels were 0.13 eV from measured ones on average, but the eight deeper than 0.1 eV were 0.3 off and the worst 1.2."}}, "run_times": {"this_property": ["Our DFT code, r²SCAN single point (28 atoms, 36 k-points): 16 s on 4 vCPUs (AMD EPYC).", "Our DFT code, HSE06 single point with band energies (28 atoms, 18 k-points, bands at 2 k-points): 96 s on 16 vCPUs (Intel Xeon).", "Our DFT code, r²SCAN single point with band energies (28 atoms, 64 k-points, bands at 4 k-points): 31 s on 4 vCPUs (AMD EPYC).", "Our DFT code, r²SCAN DFPT Γ-point phonons, permittivity and Born charges with their ground state (28 atoms, 36 k-points, further k-points of its own for the field's response): 82 s on 16 vCPUs (Intel Xeon).", "pydefect, finite-size charge corrections, 12 runs: 2 to 3 s each on 4 vCPUs, summing to 33 s.", "Its runs, timed or not, include those on the perfect crystal, and the semilocal search for the defect's structures."]}}